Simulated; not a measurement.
{"material": "amorphous Nd₀.₉Al₀.₁O₁.₅ on GaN", "family": "amorphous insulators on GaN and silicon carbide", "design": {"channel": "GaN", "host": "Nd", "guest": "Al", "share": 0.1, "nitrogen": 0}, "what": "one periodic stack of amorphous Nd₀.₉Al₀.₁O₁.₅ and GaN(0001), with two interfaces", "formula": "Al4Ga120Nd36H18N120O69", "method": "Quenched from the melt with the learned potential PET-MAD, and partly relaxed in r²SCAN (our DFT code) with the channel's inner planes held. The barriers use this stack's line-up, HSE06 edges for the channel, and dielectric-dependent PBE0 edges for the vibrating glass. The channel is two mirrored halves, whose backs are capped with hydrogen and face each other across a gap.", "check_against_measurements": {"summary": "Barriers for holes were compared with 18 photoemission values from three groups, mostly of simple oxides on GaN. A change of insulator within one group's values was 0.63 eV off, against 1.03 eV for predicting no change, but among the metal oxides alone it was hardly better than predicting no change. Barriers for electrons failed the same check (1.6 eV off, no better than no change), and oxynitrides, the interface's own dipole and the other properties are unchecked.", "properties": {"barrier for holes": {"bar": "missed, with an error in a change of 0.63 eV, where 0.5 was allowed and predicting no change gives 1.03", "least_change_taken_as_resolved": "0.65 eV"}}, "failed": {"barrier for electrons": "an error in a change of 1.63 eV, against a bar of 0.50 and 1.60 for predicting no change"}}, "known_limit": "Against 12 measured cases on GaN and SiC, ten of this method's conduction edges were within about 0.8 eV, as often high as low. MgO's was about 3 eV too low, and that of an oxide of Al and Ti 1.5 eV too high. So a change in the barrier for electrons between insulators was no better than predicting none. Where our DFT code holds a lanthanide's 4f shell in the core, it uses pslibrary's PAW files with an added f projector. That projector was set by agreement with VASP, so a repeat in VASP isn't wholly independent.", "caveats": ["The learned potential treated Nd as La. DFT has Nd with its 4f shell in the core, so the edges leave out any 4f levels.", "By our own rule, a cell is partly crystallised if its cations' strongest Bragg peak is over half a perfect crystal's. Glassy ones have 0.15 to 0.4 of it, and some lie between.", "The hybrid's gaps of these glasses can miss those of real films by about 2 eV either way. Silica's is 9.9 eV against a measured 8.9 (Afanas'ev and Stesmans, 2000), and MgO's barriers on GaN are 2.3 eV for holes and 0.1 for electrons, against a measured 1.2 and 2.8 (Supardan and colleagues, 2019)."], "quench_ps": 13.8, "partly_crystallised": false, "strongest_bragg_peak_of_the_cations": 0.465, "barriers_ev": {"electrons": 1.98, "holes": 0.104}, "r2scan_gap_at_one_k_point_ev": 1.742, "largest_force_left_ev_angstrom": 0.236, "structure_from_learned_potential": {"lattice_angstrom": [[9.567, 5.524, 0.0], [-9.567, 5.524, 0.0], [0.0, 0.0, 48.068]], "sites_fractional": [["Ga", 0.0156, 0.4998, 0.5801], ["Ga", 0.1806, 0.8383, 0.5843], ["Ga", 0.0038, 0.0029, 0.5762], ["Ga", 0.1638, 0.3491, 0.5788], ["Ga", 0.3178, 0.6502, 0.5817], ["Ga", 0.3349, 0.174, 0.5855], ["Ga", 0.504, 0.5008, 0.5856], ["Ga", 0.6719, 0.8301, 0.5855], ["Ga", 0.5061, 0.0024, 0.5871], ["Ga", 0.6733, 0.332, 0.5825], ["Ga", 0.841, 0.667, 0.5869], ["Ga", 0.845, 0.166, 0.5832], ["N", 0.1688, 0.673, 0.5676], ["N", 0.3419, 0.0093, 0.5716], ["N", 0.1674, 0.1761, 0.5705], ["N", 0.3429, 0.5001, 0.5683], ["N", 0.4959, 0.8255, 0.5739], ["N", 0.5046, 0.3352, 0.5712], ["N", 0.6735, 0.6648, 0.5719], ["N", 0.8331, 0.9956, 0.5694], ["N", 0.6733, 0.1622, 0.571], ["N", 0.8447, 0.5035, 0.5714], ["N", 0.0083, 0.8362, 0.572], ["N", 0.9947, 0.3299, 0.5662], ["Ga", 0.167, 0.6678, 0.5279], ["Ga", 0.3354, 0.0017, 0.5306], ["Ga", 0.1691, 0.1691, 0.5287], ["Ga", 0.3362, 0.501, 0.5283], ["Ga", 0.4997, 0.8331, 0.5309], ["Ga", 0.5004, 0.334, 0.5303], ["Ga", 0.6674, 0.666, 0.5307], ["Ga", 0.8313, 0.9994, 0.5286], ["Ga", 0.667, 0.1656, 0.5301], ["Ga", 0.8345, 0.5007, 0.53], ["Ga", 0.0007, 0.8308, 0.5296], ["Ga", 0.9983, 0.3324, 0.527], ["N", 0.0, 0.5, 0.5164], ["N", 0.1667, 0.8333, 0.5164], ["N", 0.0, 0.0, 0.5164], ["N", 0.1667, 0.3333, 0.5164], ["N", 0.3333, 0.6667, 0.5164], ["N", 0.3333, 0.1667, 0.5164], ["N", 0.5, 0.5, 0.5164], ["N", 0.6667, 0.8333, 0.5164], ["N", 0.5, 0.0, 0.5164], ["N", 0.6667, 0.3333, 0.5164], ["N", 0.8333, 0.6667, 0.5164], ["N", 0.8333, 0.1667, 0.5164], ["Ga", 0.0, 0.5, 0.4756], ["Ga", 0.1667, 0.8333, 0.4756], ["Ga", 0.0, 0.0, 0.4756], ["Ga", 0.1667, 0.3333, 0.4756], ["Ga", 0.3333, 0.6667, 0.4756], ["Ga", 0.3333, 0.1667, 0.4756], ["Ga", 0.5, 0.5, 0.4756], ["Ga", 0.6667, 0.8333, 0.4756], ["Ga", 0.5, 0.0, 0.4756], ["Ga", 0.6667, 0.3333, 0.4756], ["Ga", 0.8333, 0.6667, 0.4756], ["Ga", 0.8333, 0.1667, 0.4756], ["N", 0.1667, 0.6667, 0.4623], ["N", 0.3333, 1.0, 0.4623], ["N", 0.1667, 0.1667, 0.4623], ["N", 0.3333, 0.5, 0.4623], ["N", 0.5, 0.8333, 0.4623], ["N", 0.5, 0.3333, 0.4623], ["N", 0.6667, 0.6667, 0.4623], ["N", 0.8333, 1.0, 0.4623], ["N", 0.6667, 0.1667, 0.4623], ["N", 0.8333, 0.5, 0.4623], ["N", 0.0, 0.8333, 0.4623], ["N", 1.0, 0.3333, 0.4623], ["Ga", 0.1667, 0.6667, 0.4216], ["Ga", 0.3333, 1.0, 0.4216], ["Ga", 0.1667, 0.1667, 0.4216], ["Ga", 0.3333, 0.5, 0.4216], ["Ga", 0.5, 0.8333, 0.4216], ["Ga", 0.5, 0.3333, 0.4216], ["Ga", 0.6667, 0.6667, 0.4216], ["Ga", 0.8333, 1.0, 0.4216], ["Ga", 0.6667, 0.1667, 0.4216], ["Ga", 0.8333, 0.5, 0.4216], ["Ga", 0.0, 0.8333, 0.4216], ["Ga", 1.0, 0.3333, 0.4216], ["N", 0.0, 0.5, 0.4083], ["N", 0.1667, 0.8333, 0.4083], ["N", 0.0, 0.0, 0.4083], ["N", 0.1667, 0.3333, 0.4083], ["N", 0.3333, 0.6667, 0.4083], ["N", 0.3333, 0.1667, 0.4083], ["N", 0.5, 0.5, 0.4083], ["N", 0.6667, 0.8333, 0.4083], ["N", 0.5, 0.0, 0.4083], ["N", 0.6667, 0.3333, 0.4083], ["N", 0.8333, 0.6667, 0.4083], ["N", 0.8333, 0.1667, 0.4083], ["Ga", 0.0, 0.5, 0.3676], ["Ga", 0.1667, 0.8333, 0.3676], ["Ga", 0.0, 0.0, 0.3676], ["Ga", 0.1667, 0.3333, 0.3676], ["Ga", 0.3333, 0.6667, 0.3676], ["Ga", 0.3333, 0.1667, 0.3676], ["Ga", 0.5, 0.5, 0.3676], ["Ga", 0.6667, 0.8333, 0.3676], ["Ga", 0.5, 0.0, 0.3676], ["Ga", 0.6667, 0.3333, 0.3676], ["Ga", 0.8333, 0.6667, 0.3676], ["Ga", 0.8333, 0.1667, 0.3676], ["N", 0.1667, 0.6667, 0.3543], ["N", 0.3333, 1.0, 0.3543], ["N", 0.1667, 0.1667, 0.3543], ["N", 0.3333, 0.5, 0.3543], ["N", 0.5, 0.8333, 0.3543], ["N", 0.5, 0.3333, 0.3543], ["N", 0.6667, 0.6667, 0.3543], ["N", 0.8333, 1.0, 0.3543], ["N", 0.6667, 0.1667, 0.3543], ["N", 0.8333, 0.5, 0.3543], ["N", 0.0, 0.8333, 0.3543], ["N", 1.0, 0.3333, 0.3543], ["H", 0.3333, 1.0, 0.333], ["H", 0.1667, 0.1667, 0.333], ["H", 0.3333, 0.5, 0.333], ["H", 0.5, 0.8333, 0.333], ["H", 0.6667, 0.6667, 0.333], ["H", 0.6667, 0.1667, 0.333], ["H", 0.8333, 0.5, 0.333], ["H", 0.0, 0.8333, 0.333], ["H", 1.0, 0.3333, 0.333], ["Ga", 0.0053, 0.4974, 0.9988], ["Ga", 0.1643, 0.8259, 0.9976], ["Ga", 0.0001, 0.9973, 0.0005], ["Ga", 0.1695, 0.3264, 0.9982], ["Ga", 0.3355, 0.6605, 0.0003], ["Ga", 0.3346, 0.1594, 0.9993], ["Ga", 0.5084, 0.4966, 0.9994], ["Ga", 0.6684, 0.8326, 0.0017], ["Ga", 0.4963, 0.9911, 0.9986], ["Ga", 0.6635, 0.3246, 0.9993], ["Ga", 0.8356, 0.667, 0.0095], ["Ga", 0.833, 0.1641, 0.0085], ["N", 0.1687, 0.6626, 0.013], ["N", 0.3314, 0.9907, 0.0127], ["N", 0.1677, 0.1615, 0.013], ["N", 0.3367, 0.4935, 0.0124], ["N", 0.5009, 0.8294, 0.0138], ["N", 0.501, 0.3272, 0.0135], ["N", 0.6684, 0.6675, 0.0147], ["N", 0.8344, 0.9977, 0.0147], ["N", 0.6629, 0.1592, 0.0136], ["N", 0.8337, 0.496, 0.0125], ["N", 0.0034, 0.8331, 0.0144], ["N", 0.003, 0.3302, 0.0132], ["Ga", 0.1676, 0.6673, 0.0536], ["Ga", 0.3329, 0.9987, 0.0534], ["Ga", 0.1679, 0.1669, 0.0536], ["Ga", 0.3337, 0.4992, 0.0534], ["Ga", 0.4993, 0.8332, 0.0542], ["Ga", 0.4994, 0.3322, 0.0538], ["Ga", 0.6642, 0.6662, 0.0556], ["Ga", 0.8337, 0.998, 0.0556], ["Ga", 0.6635, 0.1652, 0.0549], ["Ga", 0.8334, 0.4968, 0.0547], ["Ga", 0.0037, 0.836, 0.0553], ["Ga", 0.0033, 0.3353, 0.0547], ["N", 0.0, 0.5, 0.0673], ["N", 0.1667, 0.8333, 0.0673], ["N", 0.0, 0.0, 0.0673], ["N", 0.1667, 0.3333, 0.0673], ["N", 0.3333, 0.6667, 0.0673], ["N", 0.3333, 0.1667, 0.0673], ["N", 0.5, 0.5, 0.0673], ["N", 0.6667, 0.8333, 0.0673], ["N", 0.5, 0.0, 0.0673], ["N", 0.6667, 0.3333, 0.0673], ["N", 0.8333, 0.6667, 0.0673], ["N", 0.8333, 0.1667, 0.0673], ["Ga", 0.0, 0.5, 0.1081], ["Ga", 0.1667, 0.8333, 0.1081], ["Ga", 0.0, 0.0, 0.1081], ["Ga", 0.1667, 0.3333, 0.1081], ["Ga", 0.3333, 0.6667, 0.1081], ["Ga", 0.3333, 0.1667, 0.1081], ["Ga", 0.5, 0.5, 0.1081], ["Ga", 0.6667, 0.8333, 0.1081], ["Ga", 0.5, 0.0, 0.1081], ["Ga", 0.6667, 0.3333, 0.1081], ["Ga", 0.8333, 0.6667, 0.1081], ["Ga", 0.8333, 0.1667, 0.1081], ["N", 0.1667, 0.6667, 0.1214], ["N", 0.3333, 1.0, 0.1214], ["N", 0.1667, 0.1667, 0.1214], ["N", 0.3333, 0.5, 0.1214], ["N", 0.5, 0.8333, 0.1214], ["N", 0.5, 0.3333, 0.1214], ["N", 0.6667, 0.6667, 0.1214], ["N", 0.8333, 1.0, 0.1214], ["N", 0.6667, 0.1667, 0.1214], ["N", 0.8333, 0.5, 0.1214], ["N", 0.0, 0.8333, 0.1214], ["N", 1.0, 0.3333, 0.1214], ["Ga", 0.1667, 0.6667, 0.1621], ["Ga", 0.3333, 1.0, 0.1621], ["Ga", 0.1667, 0.1667, 0.1621], ["Ga", 0.3333, 0.5, 0.1621], ["Ga", 0.5, 0.8333, 0.1621], ["Ga", 0.5, 0.3333, 0.1621], ["Ga", 0.6667, 0.6667, 0.1621], ["Ga", 0.8333, 1.0, 0.1621], ["Ga", 0.6667, 0.1667, 0.1621], ["Ga", 0.8333, 0.5, 0.1621], ["Ga", 0.0, 0.8333, 0.1621], ["Ga", 1.0, 0.3333, 0.1621], ["N", 0.0, 0.5, 0.1754], ["N", 0.1667, 0.8333, 0.1754], ["N", 0.0, 0.0, 0.1754], ["N", 0.1667, 0.3333, 0.1754], ["N", 0.3333, 0.6667, 0.1754], ["N", 0.3333, 0.1667, 0.1754], ["N", 0.5, 0.5, 0.1754], ["N", 0.6667, 0.8333, 0.1754], ["N", 0.5, 0.0, 0.1754], ["N", 0.6667, 0.3333, 0.1754], ["N", 0.8333, 0.6667, 0.1754], ["N", 0.8333, 0.1667, 0.1754], ["Ga", 0.0, 0.5, 0.2161], ["Ga", 0.1667, 0.8333, 0.2161], ["Ga", 0.0, 0.0, 0.2161], ["Ga", 0.1667, 0.3333, 0.2161], ["Ga", 0.3333, 0.6667, 0.2161], ["Ga", 0.3333, 0.1667, 0.2161], ["Ga", 0.5, 0.5, 0.2161], ["Ga", 0.6667, 0.8333, 0.2161], ["Ga", 0.5, 0.0, 0.2161], ["Ga", 0.6667, 0.3333, 0.2161], ["Ga", 0.8333, 0.6667, 0.2161], ["Ga", 0.8333, 0.1667, 0.2161], ["N", 0.1667, 0.6667, 0.2294], ["N", 0.3333, 1.0, 0.2294], ["N", 0.1667, 0.1667, 0.2294], ["N", 0.3333, 0.5, 0.2294], ["N", 0.5, 0.8333, 0.2294], ["N", 0.5, 0.3333, 0.2294], ["N", 0.6667, 0.6667, 0.2294], ["N", 0.8333, 1.0, 0.2294], ["N", 0.6667, 0.1667, 0.2294], ["N", 0.8333, 0.5, 0.2294], ["N", 0.0, 0.8333, 0.2294], ["N", 1.0, 0.3333, 0.2294], ["H", 0.3333, 1.0, 0.2507], ["H", 0.1667, 0.1667, 0.2507], ["H", 0.3333, 0.5, 0.2507], ["H", 0.5, 0.8333, 0.2507], ["H", 0.6667, 0.6667, 0.2507], ["H", 0.6667, 0.1667, 0.2507], ["H", 0.8333, 0.5, 0.2507], ["H", 0.0, 0.8333, 0.2507], ["H", 1.0, 0.3333, 0.2507], ["Nd", 0.2166, 0.1332, 0.7967], ["O", 0.0585, 0.9814, 0.883], ["O", 0.3372, 0.034, 0.7194], ["Nd", 0.0477, 0.6562, 0.6507], ["O", 0.6725, 0.8154, 0.8538], ["O", 0.2976, 0.1786, 0.6226], ["O", 0.9177, 0.9288, 0.7122], ["O", 0.207, 0.4706, 0.9106], ["O", 0.7709, 0.6444, 0.683], ["O", 0.292, 0.5652, 0.6638], ["Nd", 0.2427, 0.6951, 0.8084], ["Nd", 0.0784, 0.8526, 0.7167], ["O", 0.42, 0.8892, 0.68], ["O", 0.0942, 0.4191, 0.725], ["Nd", 0.9188, 0.7882, 0.7832], ["O", 0.5933, 0.3505, 0.8426], ["Al", 0.8867, 0.5821, 0.8293], ["Nd", 0.7643, 0.211, 0.6463], ["O", 0.7013, 0.8468, 0.6231], ["O", 0.1536, 0.9217, 0.7682], ["O", 0.6896, 0.3344, 0.62], ["O", 0.1647, 0.4951, 0.6067], ["Nd", 0.2617, 0.4483, 0.7681], ["O", 0.0626, 0.3809, 0.7939], ["Nd", 0.648, 0.4621, 0.6517], ["Nd", 0.8527, 0.8505, 0.659], ["O", 0.6804, 0.751, 0.7772], ["O", 0.9464, 0.502, 0.9103], ["O", 0.6056, 0.9888, 0.7488], ["Nd", 0.1346, 0.8493, 0.8626], ["O", 0.0863, 0.8745, 0.6675], ["O", 0.7635, 0.5726, 0.8053], ["Nd", 0.5866, 0.0814, 0.7077], ["O", 0.5016, 0.973, 0.96], ["O", 0.8132, 0.758, 0.9258], ["Nd", 0.6311, 0.3853, 0.772], ["O", 0.5055, 0.2357, 0.6739], ["O", 0.9231, 0.446, 0.834], ["Nd", 0.8887, 0.4519, 0.7143], ["O", 0.8572, 0.6694, 0.6252], ["Al", 0.8973, 0.3155, 0.8086], ["O", 0.5301, 0.0145, 0.6255], ["Nd", 0.7013, 0.9564, 0.7904], ["O", 0.9679, 0.9762, 0.9634], ["Nd", 0.5595, 0.1418, 0.8249], ["Nd", 0.3746, 0.9457, 0.7616], ["Nd", 0.8091, 0.5388, 0.9431], ["O", 0.2671, 0.7123, 0.8585], ["O", 0.4466, 0.5013, 0.8701], ["Nd", 0.3759, 0.2543, 0.8656], ["O", 0.6537, 0.4225, 0.9081], ["O", 0.1999, 0.2386, 0.6843], ["Al", 0.8216, 0.9097, 0.9407], ["O", 0.6821, 0.3097, 0.9617], ["O", 0.2914, 0.6925, 0.7595], ["Nd", 0.0171, 0.1826, 0.7156], ["O", 0.8572, 0.4393, 0.6663], ["O", 0.3356, 0.2213, 0.9117], ["O", 0.4278, 0.3957, 0.7901], ["O", 0.306, 0.0491, 0.8369], ["O", 0.4792, 0.9054, 0.8091], ["Nd", 0.3327, 0.0262, 0.6519], ["Nd", 0.1849, 0.669, 0.9288], ["Nd", 0.5025, 0.8711, 0.872], ["O", 0.8594, 0.6294, 0.8626], ["Nd", 0.9406, 0.0748, 0.857], ["O", 0.1946, 0.2211, 0.7487], ["O", 0.5782, 0.116, 0.8799], ["O", 0.6358, 0.3132, 0.727], ["O", 0.7517, 0.2893, 0.7888], ["O", 0.249, 0.8851, 0.9062], ["Nd", 0.1985, 0.4557, 0.8613], ["O", 0.2195, 0.8169, 0.6205], ["Al", 0.5126, 0.8254, 0.9488], ["O", 0.3394, 0.5644, 0.8163], ["Nd", 0.3713, 0.4301, 0.9337], ["O", 0.3414, 0.1438, 0.9619], ["O", 0.6402, 0.8091, 0.682], ["Nd", 0.6822, 0.7076, 0.722], ["O", 0.0021, 0.4892, 0.9614], ["Nd", 0.1444, 0.9981, 0.9306], ["O", 0.499, 0.7832, 0.9137], ["O", 0.5589, 0.5084, 0.9631], ["Nd", 0.5484, 0.5734, 0.8212], ["Nd", 0.2865, 0.6253, 0.7091], ["O", 0.4759, 0.4999, 0.624], ["O", 0.6713, 0.8498, 0.9631], ["Nd", 0.984, 0.2942, 0.9277], ["Nd", 0.6932, 0.6622, 0.8853], ["O", 0.1669, 0.3168, 0.9602], ["O", 0.868, 0.6481, 0.7408], ["O", 0.4431, 0.5151, 0.7251], ["O", 0.9197, 0.1934, 0.619], ["Nd", 0.3872, 0.2704, 0.7146], ["O", 0.1248, 0.8018, 0.9605], ["O", 0.9632, 0.9938, 0.8071], ["O", 0.9718, 0.2819, 0.8788], ["O", 0.4458, 0.1535, 0.7841], ["Nd", 0.5119, 0.1637, 0.9299], ["Nd", 0.7871, 0.3654, 0.8762], ["O", 0.8528, 0.0484, 0.919], ["O", 0.1804, 0.2445, 0.844], ["O", 0.0924, 0.657, 0.6991], ["O", 0.8038, 0.1463, 0.8256], ["Nd", 0.4891, 0.7836, 0.6472], ["Nd", 0.2441, 0.3612, 0.643], ["O", 0.0447, 0.7259, 0.8176], ["O", 0.8219, 0.1977, 0.6948], ["O", 0.3624, 0.6739, 0.9622]]}, "structure_after_r2scan": {"lattice_angstrom": [[9.567, 5.524, 0.0], [-9.567, 5.524, 0.0], [0.0, 0.0, 48.068]], "sites_fractional": [["Ga", 0.0108, 0.499, 0.5805], ["Ga", 0.1784, 0.8404, 0.5857], ["Ga", 0.002, 0.0047, 0.5772], ["Ga", 0.165, 0.3489, 0.5798], ["Ga", 0.3184, 0.65, 0.5822], ["Ga", 0.3321, 0.1777, 0.5858], ["Ga", 0.5032, 0.5039, 0.5858], ["Ga", 0.6672, 0.8338, 0.5868], ["Ga", 0.5022, 0.0075, 0.5869], ["Ga", 0.6686, 0.3343, 0.5837], ["Ga", 0.8378, 0.6713, 0.5871], ["Ga", 0.838, 0.1686, 0.585], ["N", 0.1671, 0.6722, 0.569], ["N", 0.3373, 0.0108, 0.5715], ["N", 0.1648, 0.1765, 0.5699], ["N", 0.3424, 0.5012, 0.568], ["N", 0.4928, 0.8289, 0.5737], ["N", 0.5025, 0.3381, 0.571], ["N", 0.6715, 0.6698, 0.5719], ["N", 0.8317, 0.9995, 0.5704], ["N", 0.6706, 0.1671, 0.5708], ["N", 0.8417, 0.5055, 0.5719], ["N", 0.0068, 0.8379, 0.5718], ["N", 0.994, 0.3302, 0.5672], ["Ga", 0.167, 0.6681, 0.5289], ["Ga", 0.3348, 0.002, 0.531], ["Ga", 0.1685, 0.169, 0.529], ["Ga", 0.3361, 0.5009, 0.5285], ["Ga", 0.4991, 0.8334, 0.5314], ["Ga", 0.5001, 0.3343, 0.5306], ["Ga", 0.667, 0.6669, 0.5311], ["Ga", 0.831, 0.9999, 0.5295], ["Ga", 0.6669, 0.1665, 0.5305], ["Ga", 0.8339, 0.5008, 0.5305], ["Ga", 0.0007, 0.8314, 0.5301], ["Ga", 0.9982, 0.3321, 0.5279], ["N", 0.0, 0.5, 0.5164], ["N", 0.1667, 0.8333, 0.5164], ["N", 0.0, 0.0, 0.5164], ["N", 0.1667, 0.3333, 0.5164], ["N", 0.3333, 0.6667, 0.5164], ["N", 0.3333, 0.1667, 0.5164], ["N", 0.5, 0.5, 0.5164], ["N", 0.6667, 0.8333, 0.5164], ["N", 0.5, 0.0, 0.5164], ["N", 0.6667, 0.3333, 0.5164], ["N", 0.8333, 0.6667, 0.5164], ["N", 0.8333, 0.1667, 0.5164], ["Ga", 0.0, 0.5, 0.4756], ["Ga", 0.1667, 0.8333, 0.4756], ["Ga", 0.0, 0.0, 0.4756], ["Ga", 0.1667, 0.3333, 0.4756], ["Ga", 0.3333, 0.6667, 0.4756], ["Ga", 0.3333, 0.1667, 0.4756], ["Ga", 0.5, 0.5, 0.4756], ["Ga", 0.6667, 0.8333, 0.4756], ["Ga", 0.5, 0.0, 0.4756], ["Ga", 0.6667, 0.3333, 0.4756], ["Ga", 0.8333, 0.6667, 0.4756], ["Ga", 0.8333, 0.1667, 0.4756], ["N", 0.1667, 0.6667, 0.4623], ["N", 0.3333, 1.0, 0.4623], ["N", 0.1667, 0.1667, 0.4623], ["N", 0.3333, 0.5, 0.4623], ["N", 0.5, 0.8333, 0.4623], ["N", 0.5, 0.3333, 0.4623], ["N", 0.6667, 0.6667, 0.4623], ["N", 0.8333, 1.0, 0.4623], ["N", 0.6667, 0.1667, 0.4623], ["N", 0.8333, 0.5, 0.4623], ["N", 0.0, 0.8333, 0.4623], ["N", 1.0, 0.3333, 0.4623], ["Ga", 0.1667, 0.6667, 0.4216], ["Ga", 0.3333, 1.0, 0.4216], ["Ga", 0.1667, 0.1667, 0.4216], ["Ga", 0.3333, 0.5, 0.4216], ["Ga", 0.5, 0.8333, 0.4216], ["Ga", 0.5, 0.3333, 0.4216], ["Ga", 0.6667, 0.6667, 0.4216], ["Ga", 0.8333, 1.0, 0.4216], ["Ga", 0.6667, 0.1667, 0.4216], ["Ga", 0.8333, 0.5, 0.4216], ["Ga", 0.0, 0.8333, 0.4216], ["Ga", 1.0, 0.3333, 0.4216], ["N", 0.0, 0.5, 0.4083], ["N", 0.1667, 0.8333, 0.4083], ["N", 0.0, 0.0, 0.4083], ["N", 0.1667, 0.3333, 0.4083], ["N", 0.3333, 0.6667, 0.4083], ["N", 0.3333, 0.1667, 0.4083], ["N", 0.5, 0.5, 0.4083], ["N", 0.6667, 0.8333, 0.4083], ["N", 0.5, 0.0, 0.4083], ["N", 0.6667, 0.3333, 0.4083], ["N", 0.8333, 0.6667, 0.4083], ["N", 0.8333, 0.1667, 0.4083], ["Ga", 0.0, 0.5, 0.3676], ["Ga", 0.1667, 0.8333, 0.3676], ["Ga", 0.0, 0.0, 0.3676], ["Ga", 0.1667, 0.3333, 0.3676], ["Ga", 0.3333, 0.6667, 0.3676], ["Ga", 0.3333, 0.1667, 0.3676], ["Ga", 0.5, 0.5, 0.3676], ["Ga", 0.6667, 0.8333, 0.3676], ["Ga", 0.5, 0.0, 0.3676], ["Ga", 0.6667, 0.3333, 0.3676], ["Ga", 0.8333, 0.6667, 0.3676], ["Ga", 0.8333, 0.1667, 0.3676], ["N", 0.1667, 0.6667, 0.3543], ["N", 0.3333, 1.0, 0.3543], ["N", 0.1667, 0.1667, 0.3543], ["N", 0.3333, 0.5, 0.3543], ["N", 0.5, 0.8333, 0.3543], ["N", 0.5, 0.3333, 0.3543], ["N", 0.6667, 0.6667, 0.3543], ["N", 0.8333, 1.0, 0.3543], ["N", 0.6667, 0.1667, 0.3543], ["N", 0.8333, 0.5, 0.3543], ["N", 0.0, 0.8333, 0.3543], ["N", 1.0, 0.3333, 0.3543], ["H", 0.3333, 1.0, 0.333], ["H", 0.1667, 0.1667, 0.333], ["H", 0.3333, 0.5, 0.333], ["H", 0.5, 0.8333, 0.333], ["H", 0.6667, 0.6667, 0.333], ["H", 0.6667, 0.1667, 0.333], ["H", 0.8333, 0.5, 0.333], ["H", 0.0, 0.8333, 0.333], ["H", 1.0, 0.3333, 0.333], ["Ga", 0.003, 0.498, 0.9981], ["Ga", 0.1614, 0.8254, 0.9972], ["Ga", 0.9973, 0.9953, 0.9999], ["Ga", 0.1666, 0.3256, 0.9971], ["Ga", 0.3323, 0.6627, 0.0004], ["Ga", 0.3312, 0.1579, 0.9985], ["Ga", 0.5024, 0.4958, 0.9975], ["Ga", 0.6646, 0.832, 0.0005], ["Ga", 0.4954, 0.9948, 0.9985], ["Ga", 0.6622, 0.327, 0.9985], ["Ga", 0.8353, 0.6691, 0.0083], ["Ga", 0.8311, 0.1645, 0.007], ["N", 0.1651, 0.6622, 0.0132], ["N", 0.3294, 0.9904, 0.0128], ["N", 0.1648, 0.1609, 0.0127], ["N", 0.3331, 0.4941, 0.012], ["N", 0.4999, 0.8315, 0.0138], ["N", 0.4983, 0.3279, 0.0128], ["N", 0.6657, 0.6664, 0.0136], ["N", 0.8315, 0.9973, 0.014], ["N", 0.6627, 0.1623, 0.0135], ["N", 0.8322, 0.4974, 0.0124], ["N", 0.0026, 0.8337, 0.0149], ["N", 0.0012, 0.3304, 0.0129], ["Ga", 0.167, 0.6672, 0.0533], ["Ga", 0.3324, 0.9985, 0.0531], ["Ga", 0.1675, 0.1668, 0.0531], ["Ga", 0.3332, 0.4989, 0.0528], ["Ga", 0.4992, 0.8335, 0.0538], ["Ga", 0.4989, 0.3323, 0.0531], ["Ga", 0.6638, 0.666, 0.0546], ["Ga", 0.8334, 0.9982, 0.0548], ["Ga", 0.6636, 0.1656, 0.0544], ["Ga", 0.8333, 0.4974, 0.0541], ["Ga", 0.0034, 0.8357, 0.055], ["Ga", 0.003, 0.3351, 0.054], ["N", 0.0, 0.5, 0.0673], ["N", 0.1667, 0.8333, 0.0673], ["N", 0.0, 0.0, 0.0673], ["N", 0.1667, 0.3333, 0.0673], ["N", 0.3333, 0.6667, 0.0673], ["N", 0.3333, 0.1667, 0.0673], ["N", 0.5, 0.5, 0.0673], ["N", 0.6667, 0.8333, 0.0673], ["N", 0.5, 0.0, 0.0673], ["N", 0.6667, 0.3333, 0.0673], ["N", 0.8333, 0.6667, 0.0673], ["N", 0.8333, 0.1667, 0.0673], ["Ga", 0.0, 0.5, 0.1081], ["Ga", 0.1667, 0.8333, 0.1081], ["Ga", 0.0, 0.0, 0.1081], ["Ga", 0.1667, 0.3333, 0.1081], ["Ga", 0.3333, 0.6667, 0.1081], ["Ga", 0.3333, 0.1667, 0.1081], ["Ga", 0.5, 0.5, 0.1081], ["Ga", 0.6667, 0.8333, 0.1081], ["Ga", 0.5, 0.0, 0.1081], ["Ga", 0.6667, 0.3333, 0.1081], ["Ga", 0.8333, 0.6667, 0.1081], ["Ga", 0.8333, 0.1667, 0.1081], ["N", 0.1667, 0.6667, 0.1214], ["N", 0.3333, 1.0, 0.1214], ["N", 0.1667, 0.1667, 0.1214], ["N", 0.3333, 0.5, 0.1214], ["N", 0.5, 0.8333, 0.1214], ["N", 0.5, 0.3333, 0.1214], ["N", 0.6667, 0.6667, 0.1214], ["N", 0.8333, 1.0, 0.1214], ["N", 0.6667, 0.1667, 0.1214], ["N", 0.8333, 0.5, 0.1214], ["N", 0.0, 0.8333, 0.1214], ["N", 1.0, 0.3333, 0.1214], ["Ga", 0.1667, 0.6667, 0.1621], ["Ga", 0.3333, 1.0, 0.1621], ["Ga", 0.1667, 0.1667, 0.1621], ["Ga", 0.3333, 0.5, 0.1621], ["Ga", 0.5, 0.8333, 0.1621], ["Ga", 0.5, 0.3333, 0.1621], ["Ga", 0.6667, 0.6667, 0.1621], ["Ga", 0.8333, 1.0, 0.1621], ["Ga", 0.6667, 0.1667, 0.1621], ["Ga", 0.8333, 0.5, 0.1621], ["Ga", 0.0, 0.8333, 0.1621], ["Ga", 1.0, 0.3333, 0.1621], ["N", 0.0, 0.5, 0.1754], ["N", 0.1667, 0.8333, 0.1754], ["N", 0.0, 0.0, 0.1754], ["N", 0.1667, 0.3333, 0.1754], ["N", 0.3333, 0.6667, 0.1754], ["N", 0.3333, 0.1667, 0.1754], ["N", 0.5, 0.5, 0.1754], ["N", 0.6667, 0.8333, 0.1754], ["N", 0.5, 0.0, 0.1754], ["N", 0.6667, 0.3333, 0.1754], ["N", 0.8333, 0.6667, 0.1754], ["N", 0.8333, 0.1667, 0.1754], ["Ga", 0.0, 0.5, 0.2161], ["Ga", 0.1667, 0.8333, 0.2161], ["Ga", 0.0, 0.0, 0.2161], ["Ga", 0.1667, 0.3333, 0.2161], ["Ga", 0.3333, 0.6667, 0.2161], ["Ga", 0.3333, 0.1667, 0.2161], ["Ga", 0.5, 0.5, 0.2161], ["Ga", 0.6667, 0.8333, 0.2161], ["Ga", 0.5, 0.0, 0.2161], ["Ga", 0.6667, 0.3333, 0.2161], ["Ga", 0.8333, 0.6667, 0.2161], ["Ga", 0.8333, 0.1667, 0.2161], ["N", 0.1667, 0.6667, 0.2294], ["N", 0.3333, 1.0, 0.2294], ["N", 0.1667, 0.1667, 0.2294], ["N", 0.3333, 0.5, 0.2294], ["N", 0.5, 0.8333, 0.2294], ["N", 0.5, 0.3333, 0.2294], ["N", 0.6667, 0.6667, 0.2294], ["N", 0.8333, 1.0, 0.2294], ["N", 0.6667, 0.1667, 0.2294], ["N", 0.8333, 0.5, 0.2294], ["N", 0.0, 0.8333, 0.2294], ["N", 1.0, 0.3333, 0.2294], ["H", 0.3333, 1.0, 0.2507], ["H", 0.1667, 0.1667, 0.2507], ["H", 0.3333, 0.5, 0.2507], ["H", 0.5, 0.8333, 0.2507], ["H", 0.6667, 0.6667, 0.2507], ["H", 0.6667, 0.1667, 0.2507], ["H", 0.8333, 0.5, 0.2507], ["H", 0.0, 0.8333, 0.2507], ["H", 1.0, 0.3333, 0.2507], ["Nd", 0.1801, 0.1472, 0.791], ["O", 0.0707, 0.0089, 0.8803], ["O", 0.3135, 0.0581, 0.7214], ["Nd", 0.0303, 0.6882, 0.6535], ["O", 0.6051, 0.7595, 0.8557], ["O", 0.2898, 0.1933, 0.6216], ["O", 0.9046, 0.9644, 0.7064], ["O", 0.1967, 0.4721, 0.912], ["O", 0.7831, 0.6644, 0.6833], ["O", 0.2904, 0.61, 0.6645], ["Nd", 0.237, 0.7203, 0.8123], ["Nd", 0.0566, 0.885, 0.7166], ["O", 0.4542, 0.9708, 0.6781], ["O", 0.0669, 0.4444, 0.7264], ["Nd", 0.8895, 0.7952, 0.784], ["O", 0.5182, 0.333, 0.8369], ["Al", 0.8501, 0.5749, 0.8276], ["Nd", 0.7406, 0.2213, 0.649], ["O", 0.6841, 0.8592, 0.624], ["O", 0.1111, 0.938, 0.7661], ["O", 0.6737, 0.3447, 0.621], ["O", 0.1725, 0.4885, 0.6078], ["Nd", 0.2128, 0.4557, 0.7706], ["O", 0.005, 0.3261, 0.7925], ["Nd", 0.6454, 0.4814, 0.6526], ["Nd", 0.8355, 0.8651, 0.6601], ["O", 0.703, 0.8141, 0.7664], ["O", 0.9418, 0.5042, 0.9095], ["O", 0.5451, 0.9937, 0.7471], ["Nd", 0.0982, 0.8291, 0.8645], ["O", 0.0816, 0.9106, 0.6665], ["O", 0.7225, 0.5739, 0.8052], ["Nd", 0.5629, 0.1346, 0.712], ["O", 0.5072, 0.9898, 0.9602], ["O", 0.7988, 0.7541, 0.9232], ["Nd", 0.5868, 0.3664, 0.7774], ["O", 0.4754, 0.2753, 0.6758], ["O", 0.8544, 0.4187, 0.8299], ["Nd", 0.8747, 0.4949, 0.7143], ["O", 0.8477, 0.6844, 0.6251], ["Al", 0.8484, 0.286, 0.808], ["O", 0.5205, 0.0331, 0.6244], ["Nd", 0.6634, 0.9789, 0.7845], ["O", 0.9547, 0.9482, 0.9639], ["Nd", 0.5254, 0.1312, 0.8275], ["Nd", 0.3276, 0.9465, 0.7619], ["Nd", 0.8098, 0.5395, 0.9411], ["O", 0.2454, 0.703, 0.8617], ["O", 0.4066, 0.4659, 0.8758], ["Nd", 0.313, 0.2044, 0.8654], ["O", 0.646, 0.4161, 0.9082], ["O", 0.1832, 0.2823, 0.6851], ["Al", 0.8138, 0.9045, 0.9405], ["O", 0.6795, 0.3181, 0.9611], ["O", 0.2537, 0.6932, 0.7633], ["Nd", 0.9925, 0.2079, 0.7133], ["O", 0.8468, 0.459, 0.6664], ["O", 0.3261, 0.2084, 0.9121], ["O", 0.3924, 0.4015, 0.785], ["O", 0.2937, 0.0009, 0.8434], ["O", 0.4574, 0.9077, 0.8081], ["Nd", 0.3211, 0.0528, 0.6534], ["Nd", 0.1832, 0.6712, 0.9284], ["Nd", 0.4824, 0.8679, 0.8712], ["O", 0.8275, 0.6111, 0.8622], ["Nd", 0.9392, 0.0881, 0.8526], ["O", 0.1586, 0.2355, 0.7475], ["O", 0.5721, 0.1267, 0.8808], ["O", 0.6102, 0.3615, 0.7306], ["O", 0.6983, 0.2386, 0.787], ["O", 0.2092, 0.8676, 0.9066], ["Nd", 0.1884, 0.4593, 0.8635], ["O", 0.2095, 0.8268, 0.6225], ["Al", 0.503, 0.8353, 0.9488], ["O", 0.2924, 0.5523, 0.8173], ["Nd", 0.3545, 0.4129, 0.9301], ["O", 0.3283, 0.1329, 0.9615], ["O", 0.6268, 0.8107, 0.6822], ["Nd", 0.6674, 0.7165, 0.7219], ["O", 0.9954, 0.4853, 0.9608], ["Nd", 0.136, 0.9952, 0.9307], ["O", 0.4652, 0.7974, 0.9141], ["O", 0.5361, 0.505, 0.9607], ["Nd", 0.4894, 0.5282, 0.8256], ["Nd", 0.262, 0.6345, 0.7118], ["O", 0.4819, 0.5134, 0.6239], ["O", 0.6593, 0.8459, 0.9619], ["Nd", 0.9813, 0.3032, 0.9278], ["Nd", 0.6606, 0.6332, 0.886], ["O", 0.1565, 0.307, 0.9593], ["O", 0.8631, 0.6856, 0.7397], ["O", 0.4163, 0.5427, 0.7239], ["O", 0.8889, 0.2, 0.6215], ["Nd", 0.3596, 0.3066, 0.7167], ["O", 0.1128, 0.7942, 0.9608], ["O", 0.9573, 0.9961, 0.8106], ["O", 0.9595, 0.2904, 0.8776], ["O", 0.3967, 0.1429, 0.7875], ["Nd", 0.5095, 0.1758, 0.9288], ["Nd", 0.7829, 0.3618, 0.8761], ["O", 0.8591, 0.0603, 0.9237], ["O", 0.1668, 0.2517, 0.8405], ["O", 0.0847, 0.6931, 0.7006], ["O", 0.7628, 0.1245, 0.8277], ["Nd", 0.4853, 0.8227, 0.6505], ["Nd", 0.2619, 0.4091, 0.6453], ["O", 0.0152, 0.7129, 0.8176], ["O", 0.7937, 0.2231, 0.6974], ["O", 0.3519, 0.6883, 0.9628]]}, "definitions": "The barrier for holes is the channel's valence edge less the insulator's, and that for electrons is the insulator's conduction edge less the channel's. By our own rule, the glass's valence edge passes over one filled level for every 20 anions, which in oxides usually puts it 0.2 to 0.7 eV under the highest, and with nitrogen can put it further. Its conduction edge passes over up to as many empty levels that are spread over fewer than ten atoms.", "run_times": ["r²SCAN and HSE06 on the channel's crystal in our DFT code (4 atoms): 11 s on 16 vCPUs (Intel Xeon).", "melt, quench and vibrations of the glass with PET-MAD, 6 runs (95 atoms): 1,573 to 1,672 s each on 4 vCPUs (AMD EPYC).", "r²SCAN relaxation of the glass in our DFT code, 6 runs (95 atoms): 201 to 1,237 s each on 16 vCPUs (Intel Xeon).", "levels of the glass in our DFT code, once with HSE06 and twice with dielectric-dependent PBE0, 6 runs (95 atoms): 348 to 657 s each on 16 vCPUs (Intel Xeon).", "melt and quench of the insulator on the channel with PET-MAD, 10 runs (277 atoms): 1,190 to 2,598 s each on 16 vCPUs (AMD EPYC).", "r²SCAN relaxation of the stack in our DFT code, 10 runs (367 atoms): 561 to 1,844 s each on 16 vCPUs (Intel Xeon)."]}